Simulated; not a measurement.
{"formula": "Ba3HfP3", "space_group": "P2_1/c", "property": "Bader charges", "method": {"name": "r²SCAN+rVV10, with Bader's analysis of the density", "program": "our DFT code", "known_error": "In our tests on over 100 crystals, our DFT code's and VASP's mean charges of an element differed by 0.01 e in the median, and by about 0.3 e at most, in perchlorates, where our DFT code's match a calculation with all the electrons."}, "notes": ["Sites are numbered by element in the order of the structure's list, and are given only where an element's atoms differ by 0.05 e or more.", "A Bader charge is not an oxidation state: in a salt it's usually smaller, and in an alloy it also counts how the atoms share the space.", "Our own script averages the atoms' charges, and gives any maximum of the density on a bond between two like atoms of a non-metal or metalloid to those atoms.", "Electrons between the atoms, as in an electride, count as an atom's unless the density has a maximum there.", "The values leave out spin–orbit coupling."], "values": {"mean_charges_e": {"Ba": 1.29, "Hf": 1.59, "P": -1.82}, "charges_of_unlike_sites_e": {"Ba1": 1.31, "Ba2": 1.24, "Ba3": 1.33}, "mean_basin_volumes_Å3": {"Ba": 30.1, "Hf": 17.3, "P": 39.3}}, "structure": {"cell": {"a": 9.169, "b": 7.85, "c": 12.553, "beta": 93.69}, "sites": [["Ba", "4e", 0.0589, 0.1506, 0.1423], ["Ba", "4e", 0.3368, 0.7113, 0.7961], ["Ba", "4e", 0.393, 0.2286, 0.9287], ["Hf", "4e", 0.1588, 0.5891, 0.0611], ["P", "4e", 0.1034, 0.0538, 0.3828], ["P", "4e", 0.2569, 0.6207, 0.5254], ["P", "4e", 0.3439, 0.0764, 0.6707]], "relaxed_in": "r²SCAN+rVV10", "starting_structure": "a calculated one from the Alexandria database"}, "ground_state": {"method": "r²SCAN+rVV10", "program": "our DFT code", "energy_above_hull_meV_per_atom": 31, "magnetic_order": "none"}, "notes_on_the_results": {"notes": ["The remaining notes are on the crystal's structure and ground state.", "The ground state's Fermi level lies about 0.4 eV above a gap of about 1.3 eV, with 4 electrons between them for every 28 atoms."]}, "run_times": {"this_property": ["Our DFT code, r²SCAN+rVV10 single point with Bader charges (28 atoms, 96 k-points): 53 s on 16 vCPUs (Intel Xeon)."]}}